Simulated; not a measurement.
{"formula": "Mg4Pt2AgAu", "space_group": "R-3m", "property": "plasma frequency and Fermi velocity", "method": {"name": "r²SCAN", "program": "The DFT code and BoltzTraP2 26.3.1", "known_error": "In our tests on 28 metals, its plasma frequencies missed the measured ones by 13% in the median and were mostly too high, most of all in the magnets Fe and FeSn, at 1.7 and 2.6 times the measured."}, "notes": ["BoltzTraP2 interpolated the bands from 396 irreducible k-points. The sums over the Fermi surface are at 300 K, without spin–orbit coupling. The plasma frequency is Drude's, unscreened. All electrons are taken to have one mean free path λ, which isn't calculated. Correlations that make electrons heavier are left out."], "structure": {"cell": {"a": 4.535, "c": 22.226}, "sites": [["Mg", "6c", 0, 0, 0.126], ["Mg", "6c", 0, 0, 0.3759], ["Pt", "6c", 0, 0, 0.2513], ["Ag", "3a", 0, 0, 0], ["Au", "3b", 0, 0, 0.5]], "relaxed_in": "r²SCAN", "starting_structure": "a calculated one from the Alexandria database"}, "values": {"plasma_frequency_eV": 7.1, "rms_fermi_velocity_1e5_m_per_s": 10.5, "resistivity_times_mean_free_path_1e-16_ohm_m2": 10.5, "lowest_plasma_frequency_eV": 6.9, "highest_plasma_frequency_eV": 7.2, "resistivity_times_mean_free_path_along_best_axis_1e-16_ohm_m2": 10.2, "resistivity_times_mean_free_path_along_worst_axis_1e-16_ohm_m2": 10.9}, "ground_state": {"method": "r²SCAN", "program": "dft", "energy_above_hull_meV_per_atom": 10, "magnetic_order": "none"}, "notes_on_the_results": {"notes": ["The plasma frequency is 7.20 eV in the ab plane and 6.90 along c, with a root mean square of 7.10. On their own k-mesh, these sums have 0.29 states per eV and atom at the Fermi level.", "The resistivity times λ is 10.2 × 10⁻¹⁶ Ω m² in the ab plane and 10.9 along c, with a harmonic mean of 10.5."]}, "run_times": {"this_property": ["r²SCAN single point with band energies, 2 runs (8 atoms, 392 k-points): 17 s (bands at 58 k-points) and 21 s (bands at 169 k-points) on 4 vCPUs (AMD EPYC).", "r²SCAN single point with band energies, 3 runs (8 atoms, 392 k-points): from 10 s (bands at 396 k-points) to 15 s (bands at 320 k-points) on 16 vCPUs (AMD EPYC), summing to 38 s.", "BoltzTraP2, band interpolation and Boltzmann transport, 3 runs (8 atoms, 4 bands): from 9 s (58 irreducible k-points) to 12 s (169 irreducible k-points) on 4 vCPUs (AMD EPYC), summing to 30 s.", "Together these used 15 vCPU-minutes."]}}